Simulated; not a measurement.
{"compound": "Cr(C9H10S)(CO)3", "formula": "C12H10CrO3S", "g_per_mol": 286.3, "ligands_with_charges_guessed_from_their_bond_lengths": {"C9H10S": "CC1SCc2ccccc21, bound by 6 C", "CO": "[C-]#[O+], bound by 1 C"}, "crystal": "The start is a measured structure (at 150 K, Ariffin et al., 1999, doi:10.1039/a905610f; COD 7213155). As it's used here, it's in P2_1 and is made of molecules, with 2 C12H10CrO3S in a primitive cell.", "method": "Plane-wave PAW DFT in VASP 6.6.1, at 520 eV, without spin–orbit coupling. rev-vdW-DF2 relaxed the crystal, with its cell and in its starting symmetry unless a mode at Γ proved clearly unstable, and the free molecule. r²SCAN-D4, r²SCAN+rVV10 and, in all but the dearest crystals, PBE0-D4 are single points on those structures. The compound is taken to stay this crystal and to evaporate whole: melting, other crystal forms, the loss of a ligand and decomposition weren't calculated, so a value doesn't show that it can be sublimed. Each molecule is in a cube that keeps it over 9 Å from its images, with a dipole correction. The crystal's k-mesh is 3×2×2 for its energies, in a primitive cell of 6.5×8.8×10.2 Å. PBE0's exact exchange is cut off at 7 Å in both phases. No larger or smaller molecule was tried in the vapour. Every method shares rev-vdW-DF2's harmonic vibrations. The crystal has no thermal expansion or disorder, which overstates the entropy of sublimation and the pressure. The gas is ideal, with one conformer and any mirror image. Above its melting point the real pressure is the liquid's, which is lower. The vibrations come from finite differences, of 0.007 Å in the gas and 0.007 Å in the crystal, in a cell of 108 atoms at one k-point, with Phonopy and no dipole–dipole correction. Imaginary modes count as real, and none as under 8 cm⁻¹. By our own approximation, each group that can turn has a weak further spring, so that its entropy tends to a free rotor's and doesn't grow without limit.", "known_errors": ["In a check against measurements, rev-vdW-DF2 met our marks for enthalpies and temperatures, but missed our mark for changes between like compounds. They're mostly halides, carbonyls, cyclopentadienyls and β-diketonates, with no amide or alkoxide. Some vibrations, single points and gases' shapes were redone after its first scores.", "On 69 measured crystals the enthalpy's mean error was 13% in rev-vdW-DF2, 13% in r²SCAN-D4, 19% in r²SCAN+rVV10 and 11% in PBE0-D4, with biases of +8%, +3%, +17% and +3%. Part of that is the measurements', as two of one compound differ by 13% on average, in the 39 that have several. In rev-vdW-DF2 the change between 92 like pairs was off by 14 kJ/mol (81% of its mean size), with the right sign in 40 of the 53 changes of 10 kJ/mol or more.", "On 29, the kelvins at which a measured pressure is reached were off by 8%, 12%, 8% and 12%, in that order of methods, and the pressures by a mean 1.0, 1.6, 1.0 and 1.7 powers of ten. For the 16 metal-organics, hypothetical packings included, log10 of the calculated pressure over the measured one averaged +1.2, +1.9, +0.1 and +2.4, and 9 M(acac)3's entropies of sublimation were 12 to 20% too high, which r²SCAN+rVV10's high enthalpies offset.", "Hypothetical packings were off by 24% in 25 enthalpies and 15% in 6 temperatures, in rev-vdW-DF2. The worst temperature, ZrBr4's, was off by -44%.", "A second DFT program, our DFT code, repeated 44 early crystals' static energies on the same structures. It differed by a mean 1.5% in r²SCAN+rVV10, but was always lower in rev-vdW-DF2: by 4 to 7% for compounds with carbon, and by up to 18% for halides.", "In small crystals, 680 eV (six tested) or finer grids (five) moved the static energies by 0.6% at most. Another 3 Å on the least vacuum and the mesh's least repeat (eleven) moved them by up to 0.3%, or 2% in SbI3. A larger cell for the vibrations moved six crystals' entropies by up to 1.6%, and their lowest optical modes by up to 7%, but in 39 whose first cell had forces of over 0.04 eV/Å it moved the entropy by up to 6%, and in 17 of those a low mode by 10 to 58%. ", "For a random 30 early molecules of over 35 atoms, a longer search of the gas's shapes, from another seed, gained at most 0.6 kJ/mol (0.3% of the static energy). "], "spin": {"net_unpaired_electrons": "0", "about": "No other spin of the crystal's own molecule was calculated."}, "sublimation": [{"change": "Cr(C9H10S)(CO)3, crystal → Cr(C9H10S)(CO)3, gas", "static_energy_kJ_per_mol": {"rev-vdW-DF2": 119.6, "r²SCAN-D4": 114.3, "r²SCAN+rVV10": 126.5, "PBE0-D4": 113.3, "range": "13.2 kJ/mol, 11% of their mean size"}, "enthalpy_at_298_K_kJ_per_mol": {"rev-vdW-DF2": 114.1, "r²SCAN-D4": 108.7, "r²SCAN+rVV10": 120.9, "PBE0-D4": 107.7, "range": "13.2 kJ/mol, 12% of their mean size"}, "entropy_at_298_K_and_1_bar_J_per_mol_K": 221, "zero_point_change_kJ_per_mol": -3.8}], "vapour_pressure_over_the_crystal": {"°C": [25, 100, 150, 200], "log10_Pa": {"r²SCAN-D4": [-2.5, 1.3, 3.1, 4.5], "r²SCAN+rVV10": [-4.6, -0.4, 1.6, 3.1], "PBE0-D4": [-2.3, 1.5, 3.2, 4.6]}, "K_at_which_it_is_133_Pa_(1_Torr)": {"rev-vdW-DF2": 414, "r²SCAN-D4": 394, "r²SCAN+rVV10": 439, "PBE0-D4": 390, "range": "49 K, 12% of their mean size"}}, "parts_of_the_first_static_energy_kJ_per_mol": {"parting_the_rigid_molecules_in_rev-vdW-DF2": 123.6, "their_relaxing_in_the_gas_in_rev-vdW-DF2": -4.0, "the_D4_term_of_r²SCAN-D4": 61.0, "the_D4_term_of_PBE0-D4": 102.9}, "in_rev-vdW-DF2": {"mean_bonds_Å": {"measured": {"Cr–C": 2.091}, "relaxed_crystal": {"Cr–C": 2.089}, "gas": {"Cr–C": 2.08}}, "crystal": {"density_g_per_cm3": 1.628, "short_contacts_between_molecules_Å": {"O···H": 2.31, "C···H": 2.74, "O···C": 3.04, "Cr···C": 4.14}, "lowest_optical_modes_at_Γ_cm-1": "34 37 41 48 51 55 59 61 72 73 79 80", "space_group": "P2_1", "hall_symbol": "P 2yb", "cell_Å_and_degrees": [6.538, 8.798, 10.174, 90.0, 93.769, 90.0], "fractional_sites": "Cr 0.0376 0.7193 0.7429; S 0.1418 0.1486 0.8216; O 0.8107 0.8535 0.5059; O 0.7184 0.8568 0.9037; O 0.7901 0.4364 0.6860; C 0.9009 0.8000 0.5986; C 0.8391 0.7981 0.8395; C 0.8894 0.5455 0.7102; C 0.4944 0.1173 0.6794; C 0.2134 0.0029 0.9447; C 0.2790 0.0529 0.6921; C 0.3009 0.5891 0.8357; C 0.3381 0.6158 0.7014; C 0.2594 0.7116 0.9193; C 0.3293 0.7647 0.6502; C 0.2533 0.8620 0.8676; C 0.2872 0.8886 0.7339; H 0.5717 0.0562 0.6019; H 0.5895 0.1043 0.7721; H 0.4861 0.2385 0.6542; H 0.3530 0.0358 0.0051; H 0.0885 0.9892 0.0111; H 0.1850 0.0673 0.5990; H 0.2978 0.4724 0.8725; H 0.3628 0.5199 0.6368; H 0.2264 0.6912 0.0219; H 0.3485 0.7847 0.5457"}, "gas": {"Cr(C9H10S)(CO)3": {"search": "The learned potential OrbMol-v2 relaxed 32 shaken starts, with any groups turned, and no other isomer tried. DFT relaxed the shape that it has in the crystal's start, and the potential's lowest. They ended within 0.3 kJ/mol. One ring was then turned halfway to its next atom and it was relaxed again, which gained under 0.3 kJ/mol, if anything.", "ligand_atoms_at_bonding_distance": "Cr has 9 C", "dipole_D": 6.36, "symmetry_within_0.3_Å": {"symmetry_number": 1, "is_chiral": true}, "lowest_modes_cm-1": "24 57 71 80 82 92 112 143 198 223 241 292", "structure_Å": "Cr 0.301 -0.476 0.773; S -0.229 1.027 -2.834; O 2.656 1.352 0.422; O 1.661 -2.465 -1.017; O 1.627 -1.709 3.172; C 1.751 0.625 0.571; C 1.149 -1.694 -0.300; C 1.116 -1.231 2.235; C -1.741 3.029 -1.542; C -1.191 -0.415 -2.252; C -0.597 2.030 -1.335; C -1.691 -1.032 1.532; C -1.356 0.263 2.021; C -1.645 -1.302 0.149; C -0.977 1.283 1.123; C -1.275 -0.269 -0.760; C -0.941 1.015 -0.276; H -1.928 3.599 -0.616; H -2.669 2.507 -1.820; H -1.492 3.739 -2.342; H -2.202 -0.427 -2.694; H -0.669 -1.334 -2.558; H 0.331 2.567 -1.078; H -1.931 -1.831 2.234; H -1.339 0.450 3.094; H -1.852 -2.307 -0.220; H -0.672 2.260 1.501"}}}, "run_times": ["r²SCAN single point on a molecule, to choose its spin, in VASP (27 atoms): 72 s on 16 vCPUs (AMD EPYC).", "rev-vdW-DF2 relaxation of a crystal and its cell in VASP (54 atoms): 1,039 s on 16 vCPUs (AMD EPYC).", "rev-vdW-DF2 force constants of a crystal by finite differences in VASP (108 atoms): 9,852 s on 16 vCPUs (AMD EPYC).", "phonons and free energies from the force constants, in Phonopy (54 atoms): 2 s on 4 vCPUs (AMD EPYC).", "single points on a crystal, up to r²SCAN+rVV10, in VASP (54 atoms): 435 s on 16 vCPUs (Intel Xeon).", "single points on a crystal, up to PBE0, in VASP (54 atoms): 2,668 s on 16 vCPUs (AMD EPYC).", "rev-vdW-DF2 single point on a molecule in its crystal's shape, in VASP (27 atoms): 134 s on 16 vCPUs (AMD EPYC).", "a search of a molecule's shapes, with the learned potential OrbMol-v2 (27 atoms): 123 s on 8 vCPUs (AMD EPYC).", "rev-vdW-DF2 relaxation of a molecule in VASP, 3 runs (27 atoms): 913 to 1,322 s each on 16 vCPUs (AMD EPYC).", "rev-vdW-DF2 force constants of a molecule by finite differences in VASP, 3 runs (27 atoms): 1,908 to 2,591 s each on 16 vCPUs (AMD EPYC).", "single points on a molecule, up to r²SCAN+rVV10, in VASP (27 atoms): 579 s on 16 vCPUs (AMD EPYC).", "single points on a molecule, up to PBE0, in VASP (27 atoms): 268 s on 16 vCPUs (AMD EPYC)."]}